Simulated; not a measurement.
{"formula": "Ti2Nb2Co", "space_group": "I4/mmm", "property": "magnetic ground state among collinear orders", "method": {"name": "r²SCAN", "program": "dft", "known_error": "On metals of V to Ni other than oxides and halides in our tests, it told rightly whether a magnet has a net moment or is an antiferromagnet in 82 of 96, made strong magnets' net moments 14% too large on average, and gave moments to 13 of 22 that have no magnetic order. Its competing phases and elements may have used any of our builds. Put on one zero, their energies agreed within 0.13 meV per atom in nine of ten, but about one magnetic run in fifty ended in another state."}, "notes": ["The moments are spins alone, and a site's is that within a sphere whose radius is about 0.4 of its atom's shortest bond.", "r²SCAN puts the magnetic metals Cr, Fe and Co too low in energy beside many of their compounds, so one that has been made can seem unstable, most of all where that element is among its competing phases.", "Plain r²SCAN's moments in the antiferromagnetic metals that we tested were about right where the measured ones are large, but 1 to 2 μB too high where those are about 2 μB or less. Plain r²SCAN also gives moments, small or large, to many metals that have no magnetic order."], "caution": "Some of these results are doubtful; see the notes after them.", "structure": {"cell": {"a": 3.156, "c": 15.981}, "sites": [["Ti", "4e", 0, 0, 0.4094], ["Nb", "4e", 0, 0, 0.1984], ["Co", "2a", 0, 0, 0]], "relaxed_in": "r²SCAN", "starting_structure": "a calculated one from the Alexandria database"}, "values": {"magnetic_order": "antiferromagnetic", "kind_of_order_is_decided_in_this_method": true, "net_moment_μB_per_formula_unit": 0.0, "site_moments_μB": {"Ti": [0.26, -0.26], "Co": [1.41, -1.41]}, "list_of_orders": [{"order": "the ground state's order (spins opposed in none of the Co–Co pairs at 3.16 Å and all at 8.27 Å)", "energy_meV_per_magnetic_atom": -21}, {"order": "parallel spins", "energy_meV_per_magnetic_atom": 0}, {"order": "spins opposed in half of the Co–Co pairs at 3.16 Å and half at 8.27 Å", "energy_meV_per_magnetic_atom": 69}, {"order": "spins opposed in half of the Co–Co pairs at 3.16 Å and 1/4 at 8.27 Å", "energy_meV_per_magnetic_atom": 108}, {"order": "spins opposed in all of the Co–Co pairs at 3.16 Å and half at 8.27 Å", "energy_meV_per_magnetic_atom": 141}]}, "ground_state": {"method": "r²SCAN", "program": "dft", "energy_above_hull_meV_per_atom": 62}, "notes_on_the_results": {"notes": ["By their coarse meshes of k-points, the list's energies can be several meV off.", "Spins are parallel out to 7.06 Å, and opposed in all of the Co–Co pairs at 8.30 Å and in none at 8.93 Å. The spins form alternating (001) layers, 8.0 Å apart.", "This is the lowest state found from six collinear starts. The list's distances and energies, per Co, are from rougher runs with fewer k-points, on the structure relaxed from parallel spins. With the two compared states relaxed and with the full k-points, this state lies 18.8 meV per Co below parallel spins. The list leaves out the state without moments, which lies at +245."]}}